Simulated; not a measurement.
{"formula": "CuFeSe2", "space_group": "P-42m", "property": "the paramagnet's gap, local moments and mass enhancement, from its d electrons' repulsion", "method": {"name": "DFT+DMFT, starting from the crystal as relaxed in r²SCAN", "program": "w2dynamics 1.1.5; Quantum ESPRESSO 7.5; TRIQS 4.0.2", "settings": {"double_counting": "following", "kelvin": 600, "anion_u": true}, "run_in": "PBEsol+DMFT at 600 K", "in_general": "Dynamical mean-field theory solves open d shells' density–density repulsion by quantum Monte Carlo, without magnetic order, spin–orbit coupling or correlations between atoms. It starts from DFT, with a fixed U lowering anions' p levels. U is from linear response (±0.5 eV), and J 70% of the atom's. Gaps are mostly within 1 eV of measurement (Fe₂O₃'s is nearly doubled), γ within about threefold. Some Mott insulators stay metallic. Its bands are r²SCAN's, or PBEsol's if that loop fails, lets a d count run away or loses a high spin. In our tests its gaps on r²SCAN's and PBEsol's bands differed by up to about 0.8 eV, either way. On r²SCAN's its γ was lower in 9 of 10 metals, typically by 15%, and so further below measurement in 8. On r²SCAN's bands over a third of the high-spin oxides of Mn, Fe and Co didn't settle, and so got no values. On PBEsol's, the fluoride MnF₂'s gap is 2 to 4 eV too narrow. Quantum ESPRESSO gives the bands and U. TRIQS gives the orbitals and lattice sums, and w2dynamics the Monte Carlo, which TRIQS repeats. Our own scripts run the loop, fit the self-energy, and derive gaps, masses and γ.", "caveats": ["X-rays barely tell Cu from Fe. Here Fe is on two sites in equal numbers, as Mössbauer spectra show. The structure was published in P-42c, but lies within 0.1 Å of one in P-42m with half the cell."]}, "values": {"paramagnet's_state_by_DMFT_(insulator_semimetal_bad_metal_damped_metal_or_Fermi_liquid)": null, "paramagnet's_gap_by_DMFT_in_eV": null, "magnetic_ions'_share_of_the_states_at_the_poorer_edge_of_the_gap_by_DMFT_taken_as_0_if_there_is_no_gap_or_a_wide_band_sets_it_in_%": null, "mass_enhancement_by_DMFT": null, "electronic_heat_capacity_coefficient_γ_by_DMFT_per_formula_unit_in_mJ/(mol_K²)": null, "paramagnet's_largest_lasting_local_moment_along_one_axis_by_DMFT_in_μB": null, "largest_instantaneous_local_moment_along_one_axis_by_DMFT_in_μB": null}, "structure": {"cell": {"a": 5.54, "c": 5.595}, "sites": [["Cu", "2e", 0.5, 0, 0], ["Fe", "1a", 0, 0, 0], ["Fe", "1c", 0, 0, 0.5], ["Se", "4n", 0.2474, 0.2474, 0.2536]], "relaxed_in": "r²SCAN", "starting_structure": "a guess, made by exchanging Cu and Fe in an entry of the Crystallography Open Database"}, "notes_on_the_results": {"notes": ["DFT+DMFT of the paramagnet at 600 K, by w2dynamics and TRIQS on Quantum ESPRESSO's PBEsol bands without spin. The p levels are lowered by a fixed U, from linear response in other compounds: 3 eV on Se. The d shells have U from linear response and J at 70% of the free atom's: 6.7 and 0.82 eV for Fe1; 6.6 and 0.82 eV for Fe2. Those of Cu have too few states just above or just below the Fermi level to count as open, and were left as bands. r²SCAN's bands were tried first, but a d shell's count ran away from theirs. The same happens on PBEsol's.", "The paramagnet is an insulator, with a gap of 1.6 eV, where the bands have none. In their nearest 0.5 eV, the main bodies of states are 8% Fe1 d and 3% Fe2 d on the filled side and 63% Fe1 d and 24% Fe2 d on the empty one.", "Fe's d shell went from 6.87 electrons in the bands to 5.34, far further than the density would allow if it were recalculated. So the numbers here are in doubt, and none counts as a result.", "Fe1's d shell holds 5.41 electrons with its share of the bonds (6.91 in the bands), and that number fluctuates by ±0.60. Electrons in each orbital (x lies along a, and z at right angles to a and b): t₂ (dxy) 1.08; e (dz²) 1.06; t₂ (dxz and dyz) 1.10 × 2; e (dx²−y²) 1.07.", "Fe1's moment is 4.52 μB at any instant, as a root mean square along one axis, and 4.47 μB of that lasts rather than being screened. Its d states peak at about +1.4 eV from the middle of the gap.", "Fe2's d shell holds 5.26 electrons with its share of the bonds (6.84 in the bands), and that number fluctuates by ±0.53. Electrons in each orbital (x lies along a, and z at right angles to a and b): t₂ (dxy) 1.07; e (dz²) 1.04; e (dx²−y²) 1.02; t₂ (dxz and dyz) 1.07 × 2.", "Fe2's moment is 4.66 μB at any instant, as a root mean square along one axis, and 4.63 μB of that lasts rather than being screened. Its d states peak at about −3.4 and +2.1 eV from the middle of the gap. Peaks that lie over 1 eV away are rough, and may merge. A broad band may give none, though it holds many states. The gap is found from a self-energy that is continued from imaginary frequencies, so gaps that differ by under about 0.4 eV may differ only by noise."]}, "run_times": {"this_calculation": ["Quantum ESPRESSO, DFPT@PBEsol linear-response Hubbard U with its ground state (8 atoms, 2 perturbed atoms, coarse k- and q-meshes): 25 min on 16 vCPUs (AMD EPYC)."]}}